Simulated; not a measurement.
{"material": "amorphous Ge₁₅Te₄₆Se₃₉", "family": "infrared chalcogenide glasses", "design": {"base": "Te", "second": "Ge", "second_percent": 15, "third": "Se", "third_percent": 39, "fourth": null, "fourth_percent": 0}, "nominal_atomic_percent": {"Ge": 15.0, "Se": 39.0, "Te": 46.0}, "method": "One cell of this glass, which learned potentials quenched from the melt and DFT then relaxed. One cell's values scatter about the glass's. The melts were cooled under a load, which was chosen to bring six trial glasses near their measured densities. So fast a quench leaves more disorder than a real glass has, and the composition may really crystallise or unmix. VASP then calculated the cells in r²SCAN+rVV10 at one k-point, without spin. A cell counts as relaxed if no force is over 0.15 eV/Å. A learned potential proposes how the ions follow a strain or a field, and directions in which it slides are pinned. That can leave one cell's modulus a fifth too high. The moduli are Voigt's averages, an upper bound. Neighbours are counted within 0.4 Å of the sum of their covalent radii but not across four-membered rings, and their means are over the atoms. The mean bond length averages each kind of bond's median. The formation energy is from the elements' crystals and molecules, whose runs had their own cutoff and k-meshes, with no correction. The electrons' responses are plain r²SCAN's. The spectrum is of independent electrons on a finer mesh, with the empty bands raised by HSE06's shift. Tauc's line is fitted where α is 100,000 to 400,000 per cm. The index is at 1550 nm, from that spectrum alone. The index leaves out the defects' absorption, below the Tauc gap or under 0.25 eV in r²SCAN. A nearly gapless cell's index can be a fifth from the others'.", "check_against_measurements": {"summary": "Against measurements on chalcogenide films and glasses, this method's mean error, and its root-mean-square error in a change, were: density 3% low and 4% (32 cases, and 1 with no value); Young's modulus 14% low and 20% (32 cases); index 7% high and 11% (18 cases); dielectric constant κ 4% high and 24% (8 cases, and 2 with no value); Tauc gap 22% low and 29% (27 cases). Over amorphous materials of all sorts, they were 1% high and 2% for 50 bond lengths, and 1% high and 13% for 53 coordination numbers. Between like materials the Tauc gap did no better than predicting no change. There were too few cases to judge dielectric constant κ. No formation energy or thermal conductivity was compared.", "properties": {"density": {"bar": "met", "least_change_taken_as_resolved": "10%"}, "Young's modulus": {"bar": "missed, with an error in a change of 20%, against a bar of 13% and 44% for predicting no change", "least_change_taken_as_resolved": "22%"}, "refractive index": {"bar": "missed, with an error in a change of 11%, against a bar of 3.5% and 22% for predicting no change", "least_change_taken_as_resolved": "13%"}, "mean bond length": {"bar": "missed, with an error in a change of 2.7% among films, against a bar of 2% and 22% for predicting no change", "least_change_taken_as_resolved": "4%"}, "mean coordination number": {"bar": "missed, with an error in a change of 13% (15% among films), against a bar of 10% and 69% for predicting no change", "least_change_taken_as_resolved": "17%"}}, "failed": {"Tauc gap, between like materials": "an error in a change of 29%, against a bar of 9% and 24% for predicting no change"}}, "atoms_in_the_cell": {"Ge": 15, "Se": 39, "Te": 46}, "density_g_per_cm3": 4.954, "youngs_modulus_gpa": 16.918, "mean_coordination": 2.36, "mean_bond_length_angstrom": 2.553, "formation_energy_ev_per_atom": -0.017, "refractive_index": 3.532, "tauc_gap_ev": 1.068, "bulk_modulus_gpa": 12.93, "shear_modulus_gpa": 6.599, "hse06_gap_between_levels_at_gamma_ev": 0.56, "failures": ["It gave no response to a field. The electrons didn't reach self-consistency."], "structure_from_the_learned_potential": {"cubic_cell_side_angstrom": 14.862, "positions_angstrom": {"Ge": [[0.817, 1.59, 8.617], [5.503, 4.255, 14.008], [13.672, 4.082, 13.976], [7.248, 1.87, 8.043], [0.148, 14.293, 2.99], [0.026, 4.263, 10.629], [6.252, 2.475, 5.191], [7.346, 1.898, 11.645], [1.542, 13.885, 6.382], [2.125, 4.936, 0.127], [2.704, 13.399, 0.666], [14.702, 3.119, 2.452], [7.347, 5.732, 11.147], [13.749, 11.866, 5.194], [3.377, 10.516, 14.564]], "Se": [[14.689, 8.379, 5.597], [0.391, 6.563, 11.063], [6.611, 2.148, 13.875], [14.323, 1.423, 4.063], [3.928, 8.428, 11.432], [12.568, 14.755, 10.887], [6.835, 6.12, 13.42], [8.017, 7.528, 6.887], [14.125, 13.544, 6.86], [13.041, 2.586, 0.832], [0.847, 10.465, 5.028], [1.982, 8.716, 14.086], [5.654, 9.845, 14.471], [2.841, 11.346, 1.869], [1.868, 3.588, 9.313], [11.758, 4.776, 12.769], [0.563, 14.459, 0.681], [6.311, 0.418, 6.424], [13.948, 4.98, 3.755], [4.161, 0.208, 1.455], [11.776, 10.858, 5.945], [6.249, 12.015, 2.748], [13.206, 12.786, 3.097], [2.096, 13.441, 4.133], [8.485, 7.693, 10.687], [4.07, 3.284, 4.966], [9.689, 13.872, 3.075], [7.419, 3.863, 6.723], [14.832, 5.949, 14.842], [8.061, 14.549, 11.91], [2.96, 12.537, 13.33], [9.202, 4.988, 0.737], [13.59, 2.232, 7.622], [2.088, 3.197, 1.781], [9.557, 1.475, 3.27], [2.26, 1.211, 6.798], [5.699, 2.025, 9.901], [5.158, 4.638, 1.445], [0.147, 2.808, 12.523]], "Te": [[9.327, 12.459, 0.197], [11.895, 7.849, 3.087], [9.346, 6.066, 4.609], [8.928, 9.91, 7.843], [9.79, 1.444, 8.565], [3.524, 13.887, 9.831], [3.762, 6.881, 0.711], [10.349, 13.99, 7.189], [11.358, 14.46, 14.752], [8.687, 9.263, 1.277], [0.304, 7.117, 8.498], [9.024, 3.73, 10.854], [0.845, 14.497, 10.418], [11.287, 1.311, 12.641], [6.334, 13.8, 0.962], [12.985, 8.891, 7.46], [4.854, 5.873, 5.145], [6.505, 11.16, 7.471], [13.28, 8.356, 12.819], [9.814, 6.426, 8.528], [4.966, 7.999, 9.143], [5.278, 5.327, 9.587], [2.473, 6.571, 3.97], [8.086, 12.564, 4.537], [12.879, 12.642, 12.463], [12.383, 10.281, 14.708], [12.596, 3.708, 9.469], [1.78, 9.815, 8.309], [10.188, 10.002, 3.533], [11.69, 9.083, 10.732], [3.206, 3.951, 12.842], [6.967, 7.492, 2.548], [0.885, 4.869, 5.541], [6.079, 8.857, 4.774], [11.301, 5.181, 6.355], [10.611, 4.343, 2.758], [13.244, 11.284, 9.99], [13.957, 9.187, 1.817], [7.213, 2.322, 2.77], [9.026, 10.937, 12.685], [1.85, 9.929, 10.993], [3.293, 12.296, 7.613], [9.866, 12.421, 9.419], [7.171, 13.228, 9.722], [6.353, 11.194, 12.335], [10.837, 6.57, 14.36]]}}, "structure_relaxed_by_dft": {"cubic_cell_side_angstrom": 14.985, "positions_angstrom": {"Ge": [[0.641, 1.866, 8.433], [5.689, 4.275, 14.133], [13.952, 4.216, 13.919], [7.301, 1.841, 8.302], [14.922, 14.326, 2.955], [0.19, 4.474, 10.588], [6.092, 2.597, 5.549], [7.553, 1.923, 11.836], [1.248, 14.053, 6.383], [2.299, 4.825, 0.161], [2.733, 13.426, 0.783], [14.823, 3.104, 2.363], [7.484, 5.741, 11.189], [13.692, 11.869, 5.256], [3.483, 10.561, 14.79]], "Se": [[0.046, 8.452, 5.703], [0.7, 6.728, 11.126], [6.95, 2.253, 14.092], [14.1, 1.373, 3.844], [4.109, 8.273, 11.401], [12.275, 14.851, 10.983], [6.956, 6.199, 13.461], [7.658, 7.808, 6.437], [13.992, 13.565, 6.935], [13.381, 2.556, 0.534], [0.811, 10.661, 5.184], [2.178, 8.716, 14.208], [5.765, 9.894, 14.77], [2.834, 11.351, 1.957], [1.923, 3.724, 9.165], [12.084, 5.062, 12.734], [0.551, 14.421, 0.683], [6.093, 0.515, 6.744], [13.896, 4.902, 3.665], [4.198, 0.105, 1.612], [11.852, 10.635, 6.016], [6.62, 11.989, 2.34], [13.09, 12.811, 3.157], [1.84, 13.493, 4.166], [8.546, 7.724, 10.607], [3.924, 3.499, 5.408], [9.623, 14.14, 3.579], [7.431, 3.883, 7.061], [0.223, 5.962, 14.859], [8.297, 14.702, 12.06], [3.107, 12.597, 13.563], [9.481, 5.084, 0.413], [13.582, 2.708, 7.518], [2.151, 3.167, 1.918], [9.295, 1.295, 4.493], [1.889, 1.311, 6.508], [5.79, 2.027, 10.231], [5.317, 4.579, 1.462], [0.241, 2.933, 12.408]], "Te": [[9.429, 12.659, 0.217], [12.005, 7.829, 3.083], [9.503, 4.978, 4.488], [8.622, 9.897, 7.65], [9.856, 1.284, 8.632], [3.25, 14.462, 9.803], [3.905, 6.819, 0.711], [10.08, 13.838, 7.371], [11.574, 14.411, 14.906], [8.892, 9.056, 1.235], [0.727, 7.347, 8.596], [9.198, 3.755, 10.93], [0.562, 14.878, 10.209], [11.349, 1.301, 12.948], [6.404, 14.021, 0.859], [13.303, 8.744, 7.636], [4.689, 6.032, 5.177], [6.147, 10.91, 8.143], [13.89, 8.798, 13.047], [9.79, 6.934, 8.189], [4.922, 7.885, 9.028], [5.326, 5.237, 9.781], [2.327, 6.579, 3.868], [7.86, 12.607, 4.568], [13.216, 12.812, 12.283], [13.058, 10.593, 0.048], [12.814, 4.17, 9.494], [1.961, 10.159, 8.45], [10.295, 9.936, 3.543], [11.929, 9.107, 11.157], [3.385, 3.851, 12.973], [7.057, 7.463, 2.526], [0.626, 5.023, 5.546], [6.03, 9.042, 4.527], [11.498, 6.221, 5.914], [10.851, 3.981, 2.265], [13.127, 11.303, 9.893], [14.257, 9.135, 2.023], [7.351, 2.421, 3.259], [9.15, 10.897, 12.967], [2.293, 10.112, 11.153], [3.237, 12.768, 7.609], [9.762, 12.288, 9.672], [7.155, 13.234, 10.123], [6.462, 11.136, 12.545], [11.087, 6.801, 14.392]]}}, "run_times": ["melt and quench on a learned NEP in LAMMPS, and an anneal on PET-MAD-S 1.6, 6 runs (100 atoms): 957 to 1,253 s each on 4 vCPUs (AMD EPYC).", "r²SCAN+rVV10 relaxation in VASP, 6 runs (100 atoms): 702 to 2,620 s each on 16 vCPUs (AMD EPYC, Intel Xeon).", "r²SCAN response to a field in VASP, with no result, 3 runs: 86 to 13,178 s each on 16 vCPUs (AMD EPYC, Intel Xeon).", "r²SCAN+rVV10 elastic constants in VASP, 6 runs (100 atoms): 1,008 to 1,766 s each on 16 vCPUs (AMD EPYC, Intel Xeon).", "HSE06 levels in VASP, 4 runs (100 atoms): 256 to 315 s each on 16 vCPUs (AMD EPYC).", "r²SCAN optical spectrum in VASP, 4 runs (100 atoms): 435 to 680 s each on 16 vCPUs (AMD EPYC, Intel Xeon).", "r²SCAN response to a field in VASP (100 atoms): 2,032 s on 16 vCPUs (Intel Xeon).", "r²SCAN+rVV10 force constants in VASP (100 atoms): 869 s on 16 vCPUs (AMD EPYC)."]}